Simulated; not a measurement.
{"formula": "InW3O9", "space_group": "P6mm", "property": "electric field gradients and quadrupole couplings", "method": {"name": "r²SCAN+U (U = 3 eV on W)", "program": "dft", "known_error": "In our tests on 74 crystals, none a known magnet or with a U, 83 quadrupole couplings lay typically 10% from the measured ones, but small ones can be far off, and in four salts with nearly degenerate d orbitals Fe's Mössbauer splittings were mostly 1.6 to 3 times too large."}, "notes": ["The gradients are for atoms at rest. Vzz is the tensor's principal value of largest size. A coupling is the size of eQVzz/h, for the isotope's tabulated quadrupole moment Q (Stone, IAEA, INDC(NDS)-0833, 2021). A site's number counts its element's sites in the structure's order.", "Spin–orbit coupling is left out, which can move the gradients at and beside In and W. In our tests it moved some heavy elements' by next to nothing, and Bi's in Bi₂Se₃ by over half.", "We haven't compared a gradient at W with measurement, so the known error doesn't cover it.", "The remaining notes are on the crystal's structure and ground state.", "r²SCAN+U can choose the wrong magnetic order, or give one to a crystal that really has none."], "caution": "Some of these results are doubtful; see the notes after them.", "structure": {"cell": {"a": 7.409, "c": 3.803}, "sites": [["In", "1a", 0, 0, 0], ["W", "3c", 0.5, 0, 0.231], ["O", "3c", 0.5, 0, 0.7278], ["O", "6e", 0.2106, 0.7894, 0.226]], "relaxed_in": "r²SCAN+U (U = 3 eV on W)", "starting_structure": "a guess, made by putting other elements into another crystal's structure, and relaxing or resizing it with learned potentials"}, "values": {"sites": {"In": {"Vzz_1e21_V_per_m2": 2.73, "asymmetry": 0.0, "Vzz_axis": "along c", "isotope": "115In", "quadrupole_coupling_size_MHz": 51.0, "highest_NQR_line_MHz": 8.5}, "W": {"Vzz_1e21_V_per_m2": -16.7, "asymmetry": 0.29}, "O1": {"Vzz_1e21_V_per_m2": 2.8, "asymmetry": 0.1, "isotope": "17O", "quadrupole_coupling_size_MHz": 1.73, "highest_NQR_line_MHz": 0.519}, "O2": {"Vzz_1e21_V_per_m2": -3.1, "asymmetry": 0.96, "isotope": "17O", "quadrupole_coupling_size_MHz": 1.92, "highest_NQR_line_MHz": 0.511}}}, "ground_state": {"method": "r²SCAN+U", "program": "dft", "energy_above_hull_meV_per_atom": 49, "magnetic_order": "ferromagnetic", "kind_of_order_is_decided_in_this_method": false}, "notes_on_the_results": {"notes": ["The run for the nuclei lost most of the crystal's weak moments, so its values aren't those of the magnetic state.", "By Löwdin's projections, In's p orbital along the axis of Vzz holds 0.23 electrons, and the two across it 0.21 each on average. These counts move charge from anions to cations, so they compare only between sites with like neighbours, and to about 0.03 electron. In our tests an imbalance of under 0.2 electron followed the gradient poorly.", "At W, O1 and O2, a coarser mesh of k-points may change the gradient by up to a quarter, or by 0.04 × 10²¹ V/m² where it is small.", "Where the asymmetry is near 1, Vzz's sign and axis say little.", "The remaining notes are on the crystal's structure and ground state.", "The magnetic order is undecided, since the lowest states are too close to rank with confidence.", "The ground state's Fermi level lies about 1.3 eV above a gap of about 0.7 eV, with 1 electron between them for every 13 atoms.", "The crystal comes out as a metal with its U, which suits insulators: a U favours moments, and an order of charges or orbitals that would open a gap can be missed."]}, "run_times": {"this_property": ["r²SCAN+U single point with electric field gradients, 2 runs (13 atoms, spin-polarised): 29 s (637 k-points) and 51 s (1,377 k-points) on 16 vCPUs (AMD EPYC).", "r²SCAN+U single point (13 atoms, 637 k-points, spin-polarised): 30 s on 16 vCPUs (AMD EPYC).", "Together these used 29 vCPU-minutes."]}}